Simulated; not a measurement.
{"formula": "Ti2NiGe2", "space_group": "C2/m", "property": "orbital make-up of the electronic states", "method": {"name": "r²SCAN, with Löwdin's projections of the states", "program": "our DFT code", "known_error": "In our tests on 61 crystals, our DFT code and VASP agreed within 0.05 eV on a centre and 1 point on a share nine times in ten, but another choice of orbitals often changes a share by 10 to 60% of itself, and typically moves a centre by 0.1 eV, or by 0.3 for an early metal's d and 0.7 for a metal's p."}, "notes": ["Our DFT code projects the states on free atoms' orbitals, made orthogonal by Löwdin's method, and our own script averages over energy, so counts and shares are approximate.", "A shell's centre is the mean energy of the middle 80% of its filled states, over all its element's atoms, and its marks are the means around their 10% and 90% points. Its count includes its share of the bonds, so a formally empty shell has one too.", "Energies are from the Fermi level, and states are counted down to −12 eV, or −17 for Ti 3d, Ge 4s and Ge 4p. A shell may have gaps between its marks, so its centre is a mean and needn't be a level. Weight in a distant band can pull a mark far out, and the centre too.", "Densities of states are of both spins, and are converged to about 5%, except beside narrow peaks and in dips. Those at the Fermi level are averaged over about 0.1 eV, so beside a steep edge they take in its tail.", "The rest of the states lies in shells that aren't named, such as most elements' outer s, or in no orbital, as between the atoms. Most metals' empty p shells aren't projected on, so their neighbours' counts and shares take in part of that weight."], "caution": "The crystal's structure or ground state is in some doubt; see the notes after the results.", "values": {"filled_shells": {"Ti 3d": {"electrons_per_atom": 3.0, "centre_eV": -1.84, "lower_mark_eV": -5.3, "upper_mark_eV": -0.3}, "Ni 3d": {"electrons_per_atom": 8.9, "centre_eV": -2.53, "lower_mark_eV": -4.0, "upper_mark_eV": -1.2}, "Ge 4s": {"electrons_per_atom": 1.4, "centre_eV": -9.56, "lower_mark_eV": -11.5, "upper_mark_eV": -5.4}, "Ge 4p": {"electrons_per_atom": 3.2, "centre_eV": -3.77, "lower_mark_eV": -7.0, "upper_mark_eV": -1.4}}, "states_at_the_fermi_level_per_eV_per_atom": 0.58, "mean_states_per_eV_per_atom_in_ranges_from_the_fermi_level": {"−1.5 to 0 eV": 0.67, "−0.3 to 0 eV": 0.53, "0 to 0.3 eV": 0.7, "0 to 1.5 eV": 0.79}, "shares_at_the_fermi_level_percent": {"Ti 3d": 73, "Ni 3d": 15, "Ge 4p": 7, "the rest": 4}, "states_at_the_fermi_level_per_eV_per_atom_of_its_element": {"Ti 3d": 1.06, "Ni 3d": 0.43, "Ge 4s": 0.007, "Ge 4p": 0.11}}, "structure": {"cell": {"a": 9.417, "b": 3.834, "c": 9.158, "beta": 116.83}, "sites": [["Ti", "4i", 0.0018, 0, 0.1729], ["Ti", "4i", 0.179, 0, 0.6045], ["Ni", "4i", 0.2875, 0, 0.1613], ["Ge", "4i", 0.3503, 0, 0.9344], ["Ge", "4i", 0.4613, 0, 0.6166]], "relaxed_in": "r²SCAN", "starting_structure": "a calculated one from the Alexandria database"}, "ground_state": {"method": "r²SCAN", "program": "our DFT code", "energy_above_hull_meV_per_atom": 84, "magnetic_order": "ferromagnetic", "kind_of_order_is_decided_in_this_method": false}, "notes_on_the_results": {"notes": ["Within 1.5 eV of the Fermi level the density of states, per eV and atom and averaged over about 0.1 eV, is highest (1.28) at the upper end of that range. Within 1.5 eV of the Fermi level it is lowest (0.39) at +0.65 eV.", "The remaining notes are on the crystal's structure and ground state.", "The magnetic order is undecided, since the lowest states are too close to rank with confidence. DFT often gives a metal weak moments that the real one lacks, so this one's may not be real."]}, "run_times": {"this_property": ["Our DFT code, r²SCAN single point with density of states (10 atoms, 10×10×10 k-mesh, 19×19×19 k-mesh for the density of states, spin-polarised): 3.9 min on 16 vCPUs (AMD EPYC)."]}}